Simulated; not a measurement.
{"material": "amorphous SiO₂/largely crystalline HfO₂ with an oxide layer of Eu", "family": "dipole layers between amorphous silica and largely crystalline hafnia", "design": {"dopant": "Eu", "codopant": null, "share": 50}, "added_cations_1e14_per_cm2": {"Eu": 7.26}, "method": "Learned potentials made this structure. NEP89 quenched the two films, and PET-MAD relaxed them, and then, with every mass set to 25 u, melted the middle of the stack at 5000 K, held it at 3200 K for 4.5 ps, cooled it to 1400 K in 9 ps and then to 100 K, and relaxed it. r²SCAN in VASP at 420 eV (PAW, Γ point, dipole correction) then relaxed it for up to 12 steps, towards 0.12 eV/Å. Atoms tagged 0 stayed where the potentials put them, and those tagged 2 moved as one body. A threshold shift is the vacuum step of a blank, which is the same stack with a layer of HfO₂, less this stack's. The learned potential is poor for open 4f shells, so it melted Y in place of Eu, and only the DFT relaxation tells the two apart. There Eu is trivalent, with its 4f electrons held in the core, so their levels are left out of the gap. Our DFT code has no PAW file of Eu, Gd or Yb with 4f in the core, so VASP calculated these cells. The undoped ones are our DFT code's.", "check_against_measurements": "This method missed its check: for six elements, differences between mean shifts were 0.32 V off, where 0.25 was allowed and predicting no change gives 0.44. That supports a large change's direction, and not its size. The other quantities are unchecked. No measured shift was compared for Eu.", "limits": "There is no silicon channel, gate metal or fixed charge, and the layer was put at the interface by hand. The potentials have no explicit long-range electrostatics. PET-MAD's energies favour large dipoles more than r²SCAN's do, so it probably exaggerates differences between layers. The slab's free faces can set its gap. The melt's height is fixed by an assumed volume for each oxide, which the added thickness mostly repeats.", "note": "This is one small glass. Its step scatters from glass to glass by 0.6 to 1.2 V, depending on the layer, so only the mean of many is a prediction. A state's shares are of its weight inside VASP's PAW spheres, and another division would give other shares.", "zero_of_the_shifts": "The blank only adds HfO₂ to HfO₂, which should shift nothing, yet its vacuum step lies 0.26 ± 0.05 V from that of the stack with no layer, for an unknown cause. So the zero of these shifts is unsure by about that much, and those from the blank were mostly more negative than the measured ones.", "threshold_shift_of_all_cells_V": {"mean": -0.406, "standard_error": 0.071, "cells": 128, "mean_from_the_stack_with_no_layer": -0.141}, "r2SCAN": {"vacuum_step_hafnia_less_silica_eV": -0.835, "slab_gap_eV": 4.523, "highest_filled_state_shares": {"O": 0.95, "Si": 0.0, "Hf": 0.05, "Eu": 0.0}, "lowest_empty_state_shares": {"O": 0.19, "Si": 0.01, "Hf": 0.56, "Eu": 0.24}, "threshold_shift_V": -1.061, "largest_force_left_eV_per_angstrom": 0.069, "dopants": {"Eu": {"effective_coordination_number": 5.29, "oxygen_bond_angstrom": 2.31, "share_of_its_oxygens_on_Si": 0.32, "share_of_its_oxygens_on_Hf": 0.64}}, "Si_O_Si_bridges": 44, "oxygens_on_one_Si": 8, "O_O_bonds": 0}, "structure_from_the_learned_potentials": {"cell_angstrom": [10.5, 10.5, 29.0], "elements": "O O O O Si Si O Si Si Si Si O O Si O O O O Si O O O Si O O O Si Si O Si Si Si Si O O O O Si O O O Si O Si O O O O Si O O O O O O Si Si O Si O O O O O Si O O O O Si O O Hf O O O O O O O O O O O O O O Hf O Hf O Hf O O Hf O O O O O Hf Hf O Hf O O O O O Hf O Hf Hf Hf O Hf O Hf O Hf O O O O O O Hf Hf Hf O Hf O O O Hf Hf Hf O O O O Hf Hf O O Eu Eu O Eu O O O O O Eu Eu O Eu O Eu O O O Eu", "tags": "11100110101111110100100100100100010101110111101110000011010011101010010111211112112221122211221212112121222222211222121212121112221211212112111211111111111111111111", "positions_angstrom": [[1.051, 10.409, 12.369], [0.504, 7.804, 11.927], [0.963, 4.488, 13.686], [1.158, 9.436, 7.138], [10.282, 9.322, 7.944], [7.831, 6.44, 11.706], [3.636, 0.397, 12.625], [3.871, 9.848, 6.452], [1.06, 3.679, 12.285], [7.702, 5.45, 6.404], [3.782, 0.244, 9.348], [4.063, 6.954, 10.864], [0.529, 6.721, 9.605], [6.176, 6.146, 14.248], [5.063, 8.642, 12.571], [10.15, 2.982, 11.848], [6.388, 6.367, 6.204], [10.023, 8.916, 14.324], [8.786, 3.986, 8.797], [4.925, 8.612, 6.282], [10.303, 4.326, 9.151], [4.45, 1.598, 8.774], [5.206, 7.167, 6.965], [9.006, 0.341, 12.84], [5.641, 7.363, 8.53], [8.546, 9.056, 5.364], [4.147, 7.294, 12.485], [4.771, 2.083, 7.26], [7.656, 3.997, 5.669], [1.062, 5.212, 9.62], [1.164, 9.407, 5.526], [3.706, 4.853, 7.86], [9.131, 0.048, 5.767], [4.769, 5.012, 9.109], [3.899, 6.18, 6.925], [8.064, 3.415, 10.115], [9.299, 10.493, 7.397], [8.643, 3.512, 11.623], [6.324, 0.414, 12.496], [4.583, 9.915, 15.316], [9.624, 7.906, 7.484], [10.4, 10.319, 13.526], [2.923, 7.494, 13.548], [7.627, 1.139, 13.147], [4.827, 10.097, 10.414], [0.422, 7.996, 5.118], [2.468, 0.631, 10.246], [6.524, 6.162, 10.799], [5.248, 6.405, 9.829], [3.931, 3.467, 7.029], [6.352, 2.299, 7.128], [4.395, 0.877, 6.217], [0.125, 0.099, 5.061], [2.744, 9.601, 5.268], [0.493, 0.814, 14.688], [2.251, 0.849, 11.846], [9.46, 7.758, 5.848], [4.965, 6.072, 13.171], [7.792, 2.586, 6.475], [8.871, 6.288, 5.628], [8.719, 5.099, 11.931], [7.673, 2.646, 12.559], [1.509, 4.733, 11.116], [8.246, 1.367, 5.485], [4.988, 10.152, 12.034], [8.867, 2.793, 7.686], [2.085, 2.401, 12.305], [2.251, 5.004, 8.559], [7.91, 5.144, 8.009], [10.285, 7.849, 10.518], [3.472, 9.816, 8.04], [10.366, 9.201, 9.57], [5.983, 0.542, 15.948], [2.195, 9.424, 16.395], [1.539, 9.54, 23.936], [8.594, 7.694, 18.15], [6.08, 7.768, 18.277], [0.565, 6.038, 20.039], [0.553, 2.564, 19.886], [6.782, 6.042, 23.939], [3.239, 9.544, 20.201], [1.991, 2.756, 16.381], [1.854, 7.79, 22.12], [9.597, 9.545, 23.887], [9.593, 6.049, 23.894], [0.693, 0.743, 18.029], [6.025, 0.644, 17.974], [5.634, 0.792, 23.508], [4.384, 4.3, 21.926], [8.226, 6.046, 22.417], [5.776, 9.608, 20.004], [4.666, 7.833, 19.827], [4.384, 0.792, 21.922], [7.109, 4.294, 22.124], [7.222, 6.087, 18.731], [7.108, 0.794, 22.123], [3.244, 2.496, 20.255], [4.34, 6.052, 23.885], [5.791, 6.024, 20.152], [9.926, 6.203, 15.402], [5.638, 4.294, 23.511], [4.629, 0.825, 19.749], [7.108, 7.794, 22.126], [4.698, 4.248, 19.84], [1.857, 0.792, 22.119], [9.636, 0.794, 21.933], [9.596, 2.544, 23.888], [6.783, 9.544, 23.939], [1.854, 4.296, 22.114], [2.972, 9.542, 22.403], [4.341, 9.545, 23.876], [9.946, 0.815, 19.853], [2.089, 6.083, 18.438], [0.391, 0.792, 23.514], [9.635, 4.296, 21.934], [5.633, 7.793, 23.512], [3.255, 0.834, 18.201], [0.392, 4.293, 23.515], [3.434, 7.884, 18.208], [0.389, 7.791, 23.518], [3.261, 6.08, 20.155], [1.538, 6.039, 23.938], [8.497, 9.42, 20.258], [1.538, 2.546, 23.931], [5.957, 4.515, 18.045], [8.503, 6.135, 20.323], [1.982, 9.518, 18.452], [2.974, 6.044, 22.406], [8.224, 9.544, 22.416], [4.341, 2.545, 23.876], [9.949, 4.356, 19.816], [6.782, 2.544, 23.935], [0.519, 9.561, 19.968], [7.691, 9.682, 16.472], [8.226, 2.544, 22.414], [9.956, 7.765, 19.782], [2.973, 2.545, 22.401], [5.768, 2.527, 19.843], [8.575, 0.68, 18.414], [9.636, 7.791, 21.933], [3.368, 4.154, 18.333], [2.004, 2.539, 18.448], [7.294, 9.47, 18.588], [4.383, 7.792, 21.924], [8.697, 7.53, 10.887], [9.538, 0.673, 16.375], [8.432, 7.771, 15.554], [8.574, 2.602, 20.256], [0.814, 6.851, 13.75], [0.809, 4.42, 18.101], [9.127, 2.689, 16.536], [6.149, 4.77, 15.043], [7.473, 6.748, 13.31], [6.121, 7.34, 15.361], [4.417, 4.195, 16.305], [0.119, 4.138, 15.965], [0.882, 7.746, 18.237], [2.735, 0.843, 15.536], [8.603, 4.606, 18.335], [3.814, 7.936, 15.934], [2.877, 5.942, 16.428], [4.722, 2.079, 15.837], [7.474, 1.175, 14.748], [7.473, 2.699, 18.346]]}, "structure_after_r2SCAN": {"cell_angstrom": [10.5, 10.5, 29.0], "elements": "O O O O Si Si O Si Si Si Si O O Si O O O O Si O O O Si O O O Si Si O Si Si Si Si O O O O Si O O O Si O Si O O O O Si O O O O O O Si Si O Si O O O O O Si O O O O Si O O Hf O O O O O O O O O O O O O O Hf O Hf O Hf O O Hf O O O O O Hf Hf O Hf O O O O O Hf O Hf Hf Hf O Hf O Hf O Hf O O O O O O Hf Hf Hf O Hf O O O Hf Hf Hf O O O O Hf Hf O O Eu Eu O Eu O O O O O Eu Eu O Eu O Eu O O O Eu", "tags": "11100110101111110100100100100100010101110111101110000011010011101010010111211112112221122211221212112121222222211222121212121112221211212112111211111111111111111111", "positions_angstrom": [[1.265, 10.373, 12.347], [0.353, 7.893, 11.982], [1.105, 4.53, 13.609], [1.158, 9.436, 7.138], [10.282, 9.322, 7.944], [7.889, 6.462, 11.59], [3.825, 0.474, 12.538], [3.871, 9.848, 6.452], [1.16, 3.693, 12.23], [7.702, 5.45, 6.404], [3.82, 0.231, 9.322], [4.124, 6.982, 10.822], [0.634, 6.797, 9.652], [6.306, 6.161, 14.124], [5.27, 8.676, 12.47], [10.242, 3.022, 11.798], [6.388, 6.367, 6.204], [10.09, 9.214, 14.369], [8.786, 3.986, 8.797], [4.925, 8.612, 6.282], [10.28, 4.424, 9.144], [4.45, 1.598, 8.774], [5.206, 7.167, 6.965], [9.184, 0.426, 12.558], [5.641, 7.363, 8.53], [8.546, 9.056, 5.364], [4.268, 7.387, 12.409], [4.771, 2.083, 7.26], [7.656, 3.997, 5.669], [1.076, 5.262, 9.607], [1.164, 9.407, 5.526], [3.706, 4.853, 7.86], [9.131, 0.048, 5.767], [4.78, 4.995, 9.097], [3.899, 6.18, 6.925], [8.099, 3.396, 10.114], [9.299, 10.493, 7.397], [8.735, 3.559, 11.594], [6.506, 0.459, 12.274], [4.787, 10.068, 15.109], [9.624, 7.906, 7.484], [10.524, 10.478, 13.4], [3.043, 7.73, 13.402], [7.793, 1.16, 12.969], [4.898, 10.065, 10.327], [0.422, 7.996, 5.118], [2.523, 0.631, 10.212], [6.561, 6.102, 10.749], [5.281, 6.384, 9.801], [3.931, 3.467, 7.029], [6.352, 2.299, 7.128], [4.395, 0.877, 6.217], [0.125, 0.099, 5.061], [2.744, 9.601, 5.268], [0.602, 1.11, 14.442], [2.398, 0.876, 11.802], [9.46, 7.758, 5.848], [4.984, 6.139, 13.168], [7.792, 2.586, 6.475], [8.871, 6.288, 5.628], [8.816, 5.153, 11.847], [7.774, 2.722, 12.554], [1.576, 4.754, 11.068], [8.246, 1.367, 5.485], [5.151, 10.185, 11.926], [8.867, 2.793, 7.686], [2.2, 2.425, 12.257], [2.251, 5.004, 8.559], [7.91, 5.144, 8.009], [10.291, 7.902, 10.503], [3.472, 9.816, 8.04], [10.39, 9.248, 9.562], [6.162, 0.668, 15.796], [2.328, 9.649, 16.208], [1.766, 9.74, 23.701], [8.764, 7.883, 17.962], [6.255, 7.955, 18.106], [0.747, 6.237, 19.793], [0.757, 2.76, 19.71], [7.008, 6.242, 23.704], [3.431, 9.727, 19.979], [2.272, 2.975, 16.208], [2.08, 7.99, 21.884], [9.823, 9.745, 23.652], [9.82, 6.249, 23.659], [0.895, 0.971, 17.862], [6.169, 0.798, 17.82], [5.861, 0.992, 23.273], [4.61, 4.5, 21.691], [8.452, 6.246, 22.182], [5.946, 9.791, 19.834], [4.842, 8.013, 19.617], [4.61, 0.992, 21.686], [7.336, 4.494, 21.888], [7.401, 6.277, 18.54], [7.335, 0.994, 21.888], [3.44, 2.708, 20.029], [4.566, 6.252, 23.649], [5.992, 6.219, 19.962], [10.015, 6.313, 15.293], [5.864, 4.494, 23.276], [4.826, 1.02, 19.538], [7.334, 7.994, 21.891], [4.89, 4.47, 19.615], [2.084, 0.992, 21.884], [9.863, 0.994, 21.698], [9.822, 2.744, 23.653], [7.009, 9.744, 23.704], [2.081, 4.496, 21.879], [3.198, 9.742, 22.168], [4.567, 9.745, 23.641], [10.151, 1.032, 19.642], [2.222, 6.277, 18.249], [0.618, 0.992, 23.279], [9.862, 4.496, 21.699], [5.86, 7.993, 23.277], [3.44, 1.021, 18.016], [0.618, 4.493, 23.28], [3.586, 8.04, 18.007], [0.616, 7.991, 23.282], [3.456, 6.285, 19.944], [1.765, 6.239, 23.702], [8.694, 9.579, 20.067], [1.765, 2.746, 23.695], [6.113, 4.756, 17.84], [8.708, 6.31, 20.098], [2.168, 9.725, 18.268], [3.201, 6.244, 22.171], [8.45, 9.744, 22.18], [4.568, 2.745, 23.64], [10.126, 4.541, 19.594], [7.009, 2.744, 23.7], [0.702, 9.768, 19.744], [7.76, 9.81, 16.371], [8.453, 2.744, 22.179], [10.14, 7.97, 19.567], [3.2, 2.745, 22.166], [5.927, 2.734, 19.622], [8.748, 0.819, 18.258], [9.863, 7.991, 21.698], [3.531, 4.403, 18.136], [2.213, 2.734, 18.288], [7.449, 9.658, 18.452], [4.61, 7.992, 21.688], [8.692, 7.534, 10.7], [9.728, 0.671, 16.201], [8.501, 7.887, 15.457], [8.782, 2.822, 20.012], [0.989, 6.893, 13.746], [0.994, 4.555, 17.953], [9.207, 2.733, 16.328], [6.381, 4.749, 14.821], [7.53, 6.828, 13.165], [6.212, 7.316, 15.277], [4.473, 4.339, 16.049], [0.207, 4.231, 15.84], [1.048, 7.966, 18.033], [2.922, 1.045, 15.248], [8.813, 4.83, 18.07], [3.948, 8.086, 15.74], [2.786, 6.139, 16.167], [4.953, 2.226, 15.642], [7.679, 1.092, 14.563], [7.625, 2.891, 18.059]]}, "run_times": ["melt and quench of 2 cells with the learned potential PET-MAD, 64 runs (164 atoms): 2,331 to 5,099 s each on 4 vCPUs (AMD EPYC, Intel Xeon).", "r²SCAN relaxation in VASP, 128 runs (164 atoms): 930 to 4,250 s each on 16 vCPUs (AMD EPYC, Intel Xeon).", "HSE06 single point in VASP, 4 runs (164 atoms): 1,273 to 1,551 s each on 16 vCPUs (AMD EPYC)."]}